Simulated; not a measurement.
{"formula": "CdMnCrS4", "space_group": "Imma", "property": "plasma frequency and Fermi velocity", "method": {"name": "r²SCAN", "program": "The DFT code and BoltzTraP2 26.3.1", "known_error": "In our tests on 28 metals, its plasma frequencies missed the measured ones by 13% in the median and were mostly too high, most of all in the magnets Fe and FeSn, at 1.7 and 2.6 times the measured."}, "notes": ["BoltzTraP2 interpolated the bands from 298 irreducible k-points. The sums over the Fermi surface are at 300 K, without spin–orbit coupling. The plasma frequency is Drude's, unscreened. All electrons are taken to have one mean free path λ, which isn't calculated. Correlations that make electrons heavier are left out.", "These are the figures of the magnetic order that is given, and can change much with that order.", "The remaining notes are on the crystal's structure and ground state.", "Without a U, r²SCAN can turn an insulating sulfide or selenide with moments into a metal, as r²SCAN did GaV₄S₈ in our tests, though most such metals had no gap in HSE06 either.", "r²SCAN can give a metal moments that are too large, or that the real one lacks, and can choose the wrong order."], "values": {"plasma_frequency_eV": 1.63, "rms_fermi_velocity_1e5_m_per_s": 2.79, "resistivity_times_mean_free_path_1e-16_ohm_m2": 55.0, "lowest_plasma_frequency_eV": 1.32, "highest_plasma_frequency_eV": 1.81, "resistivity_times_mean_free_path_along_best_axis_1e-16_ohm_m2": 46.8, "resistivity_times_mean_free_path_along_worst_axis_1e-16_ohm_m2": 82.0, "spin_polarisation_of_current_percent": 100}, "structure": {"cell": {"a": 7.249, "b": 7.267, "c": 10.519}, "sites": [["Cd", "4e", 0, 0.25, 0.6291], ["Mn", "4c", 0.25, 0.25, 0.25], ["Cr", "4a", 0, 0, 0], ["S", "8h", 0, 0.0271, 0.2296], ["S", "8i", 0.221, 0.25, 0.0105]], "relaxed_in": "r²SCAN", "starting_structure": "a calculated one from the Alexandria database"}, "ground_state": {"method": "r²SCAN", "program": "dft", "energy_above_hull_meV_per_atom": 30, "magnetic_order": "ferromagnetic"}, "notes_on_the_results": {"notes": ["The plasma frequency is 1.81 eV along b, 1.71 along c and 1.32 along a, with a root mean square of 1.63.", "The resistivity times λ is 46.8 × 10⁻¹⁶ Ω m² along b, 47.7 along c and 82.0 along a, with a harmonic mean of 55.0.", "The mean plasma frequency is 1.63 eV for the majority spin and 0.00 eV for the minority spin, which add in squares. In these sums the two spins have 0.26 and 0.00 states per eV and atom. With one relaxation time, the current's spin polarisation is 100%, in favour of the majority spin."]}, "run_times": {"this_property": ["r²SCAN single point with band energies, 5 runs (14 atoms, 300 k-points, spin-polarised): from 32 s (bands at 58 k-points) to 1.7 min (bands at 320 k-points) on 16 vCPUs (Intel Xeon), summing to 5.8 min.", "BoltzTraP2, band interpolation and Boltzmann transport, 3 runs (14 atoms, 4 bands): from 3 s (58 irreducible k-points) to 3 s (298 irreducible k-points) on 4 vCPUs (AMD EPYC), summing to 9 s.", "Together these used 93 vCPU-minutes."]}}